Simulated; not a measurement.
{"formula": "PbBiO2Cl", "space_group": "Cmcm", "property": "relaxed structure and ground state", "method": {"name": "PBE", "program": "dft", "in_general": "The crystal is relaxed with density functional theory in a plane-wave PAW code, using PBE, a GGA functional, with spin. DFT starts from a learned potential's guess (PET-MAD or PET-OMat) where that lies near the starting structure, and from the starting structure too where the guess goes far. A few collinear magnetic orders are tried wherever a moment survives, and the relaxation keeps the starting symmetry unless such an order lowers it. All this is at 0 K, for perfectly ordered crystals, without zero-point energy, spin–orbit coupling, a Hubbard U or long-range dispersion forces.", "caveats": ["Spin–orbit coupling, which is left out, may narrow this gap. In our tests on 266 insulators with bismuth, pooled over methods from PBE and r²SCAN to hybrids and G₀W₀, it took 0.45 eV off the gap in the median, and up to 1.7."]}, "structure": {"cell": {"a": 5.716, "b": 12.719, "c": 5.655}, "sites": [["Pb", "4c", 0, 0.1062, 0.25], ["Bi", "4c", 0, 0.4129, 0.25], ["O", "8e", 0.2631, 0, 0], ["Cl", "4c", 0, 0.7558, 0.25]], "relaxed_in": "PBE", "starting_structure": "a measured one from the Crystallography Open Database", "before_relaxation": {"space_group": "Cmcm", "cell": {"a": 5.627, "b": 12.425, "c": 5.575}, "sites": [["Pb", "4c", 0, 0.115, 0.25], ["Bi", "4c", 0, 0.41, 0.25], ["O", "8e", 0.25, 0, 0], ["Cl", "4c", 0, 0.75, 0.25]]}}, "values": {"volume_Å3_per_atom": 20.55, "density_g_per_cm3": 7.81, "formation_energy_eV_per_atom": -1.274, "band_gap_eV": 2.13, "least_direct_gap_eV": 2.17, "magnetic_order": "none"}, "measured": ["Measured at an unlisted temperature: a = 5.627 Å, b = 12.425 Å and c = 5.575 Å (Arkiv for Mineralogi och Geologi 2, 565, 1960; COD 9012425). The relaxed volume is 5.5% larger. In the measured cell, the relaxed fractional coordinates put every atom within 0.11 Å of its measured place."], "notes_on_the_results": {"notes": ["Relaxed PbBiO₂Cl: space group Cmcm, 10 atoms in the primitive cell, 20.55 Å³ per atom, 7.81 g/cm³", "Neighbours: Pb has 4 O at 2.47 Å and 4 Cl (2 at 3.33 and 2 at 3.43 Å). Bi has 4 O at 2.25 Å [BiO₄, all to one side, with angles of 74, 78 and 121°]. O has 2 Bi at 2.25 Å and 2 Pb at 2.47 Å. Cl has 4 Pb (2 at 3.33 and 2 at 3.43 Å). The shortest Bi–Bi distance is 3.59 Å, Pb–Bi 3.77 Å and Pb–Pb 3.91 Å.", "Formation energy: −1.274 eV per atom, from fcc Pb (space group Fm-3m), rhombohedral Bi (space group R-3m), O₂ molecules and Cl₂ molecules.", "Magnetism: no moments survive from a start with parallel spins.", "Band gap (PBE): 2.13 eV, indirect, from a point near k = (0.58, 0, 0.42) to Γ. The least direct gap is 2.17 eV, at Γ. Spin–orbit coupling, which is left out, may narrow this gap. In our tests on 266 insulators with bismuth, pooled over methods from PBE and r²SCAN to hybrids and G₀W₀, it took 0.45 eV off the gap in the median, and up to 1.7. Here k is in the reciprocal axes of the conventional cell."]}, "run_times": {"this_calculation": ["PBE single point (10 atoms, 48 k-points, spin-polarised): 5 s on 4 vCPUs (AMD EPYC).", "PBE relaxation, 2 runs (10 atoms): 7 s (48 k-points, 7 steps) and 7 s (200 k-points, 2 steps) on 4 vCPUs (AMD EPYC).", "PBE single point with band energies, 3 runs (10 atoms, 48 k-points): from 5 s (bands at 30 k-points) to 7 s (bands at 8 k-points) on 4 vCPUs, summing to 19 s.", "Together these used 2.5 vCPU-minutes."]}}